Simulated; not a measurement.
{"formula": "FeRh3Pt12", "space_group": "P4/mmm", "property": "electric field gradients and quadrupole couplings", "method": {"name": "r²SCAN", "program": "dft", "known_error": "In our tests on 74 crystals, none a known magnet or with a U, 83 quadrupole couplings lay typically 10% from the measured ones, but small ones can be far off, and in four salts with nearly degenerate d orbitals Fe's Mössbauer splittings were mostly 1.6 to 3 times too large."}, "notes": ["Spin–orbit coupling is left out, which can move the gradients at and beside Pt. In our tests it moved some heavy elements' by next to nothing, and Bi's in Bi₂Se₃ by over half.", "The gradients are those of the magnetic state, whose order, uneven filling of the orbitals or slight distortion can give a site a gradient or an asymmetry that the structure's symmetry forbids.", "The remaining notes are on the crystal's structure and ground state.", "r²SCAN puts the magnetic metals Cr, Fe and Co too low in energy beside many of their compounds, so one that has been made can seem unstable, most of all where that element is among its competing phases.", "r²SCAN can give a metal moments that are too large, or that the real one lacks, and can choose the wrong order."], "caution": "Some of these results are doubtful; see the notes after them.", "structure": {"cell": {"a": 3.905, "c": 15.616}, "sites": [["Fe", "1a", 0, 0, 0], ["Rh", "1b", 0, 0, 0.5], ["Rh", "2g", 0, 0, 0.2514], ["Pt", "1c", 0.5, 0.5, 0], ["Pt", "1d", 0.5, 0.5, 0.5], ["Pt", "2h", 0.5, 0.5, 0.248], ["Pt", "4i", 0, 0.5, 0.122], ["Pt", "4i", 0, 0.5, 0.3747]], "relaxed_in": "r²SCAN", "starting_structure": "a calculated one from the Alexandria database"}, "values": {"sites": null}, "ground_state": {"method": "r²SCAN", "program": "dft", "energy_above_hull_meV_per_atom": 21, "magnetic_order": "ferromagnetic"}, "notes_on_the_results": {"notes": ["The gradients are for atoms at rest. Vzz is the tensor's principal value of largest size, in 10²¹ V/m², and η its asymmetry. A site's number counts its element's sites in the structure's order. None is given as a value, since a gradient at Pt didn't settle.", "At Pt1, Vzz = −6.02 along c and η = 0.", "At Pt2, Vzz = −1.01 along c and η = 0.", "At Pt3, Vzz = −0.79 along c and η = 0. A coarser mesh of k-points changes it by 19%.", "At Pt4, Vzz = −2.71 at right angles to c and η = 0.38. A coarser mesh of k-points changes it by 5%.", "The gradient at Pt5 didn't settle, since its Vzz of about −0.66 changes by 0.18 on a coarser mesh of k-points.", "By Löwdin's projections, Pt1's d orbitals hold 8.97 electrons, and dxy + dx²−y² − (dxz + dyz)/2 − dz² is +0.08, with z along the axis of Vzz; Pt2's d orbitals hold 8.90 electrons, and dxy + dx²−y² − (dxz + dyz)/2 − dz² is +0.01, with z along the axis of Vzz; Pt4's d orbitals hold 8.96 electrons, and dxy + dx²−y² − (dxz + dyz)/2 − dz² is +0.06, with z along the axis of Vzz. These counts move charge from anions to cations, so they compare only between sites with like neighbours, and to about 0.03 electron. A positive imbalance makes Vzz more positive, but uneven p orbitals, which aren't counted, often outweigh it.", "Vzz at other sites: Fe −1.76, Rh1 +0.99, Rh2 −0.53.", "At another element's site that isn't called unsure, a coarser mesh of k-points may change the gradient by up to a quarter, or by 0.04 × 10²¹ V/m² where it is small.", "The remaining notes are on the crystal's structure and ground state.", "The ground state leaves out spin–orbit coupling, which is strong on Rh, and can change or remove the moments, and with them the order and any gap.", "A further run with spin–orbit coupling ended with markedly other moments than the ground state's, which may or may not be the coupling's doing."]}, "run_times": {"this_property": ["r²SCAN single point with electric field gradients, 2 runs (16 atoms, spin-polarised, 800 eV cutoff): 1.8 min (392 k-points) and 2.0 min (768 k-points) on 16 vCPUs.", "r²SCAN single point (16 atoms, 1,152 k-points, spin-polarised): 3.3 min on 16 vCPUs (Intel Xeon).", "Together these used 1.9 vCPU-hours."]}}